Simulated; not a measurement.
{"series": "Core levels after adsorption of aldehydes and ketones on hydroxylated monoclinic HfO₂(-111), with 2.3 terminal OH and 2.3 bridging OH per nm²", "what_changes": "the groups on the carbonyl", "about": "These values are gathered from the members' own records, and the series may have further members that aren't given here. A pair of members is compared in the methods that have both. The methods disagree on it if two put it in opposite orders, each by more than any stated margin, and it's otherwise too close to tell if one is within that margin. Signs are counted likewise. A percentage is null where the mean size is within the margin. Agreement between methods doesn't show that they're right.", "quantities": [{"quantity": "O 1s binding energy from the clean face's vacuum level, in eV", "methods_and_checks": ["Plane-wave PAW DFT in VASP 6.6.1, as the difference of total energies with and without a core hole, corrected on a surface for the hole's periodic images. Each functional takes the same structure, which r²SCAN+rVV10 in our DFT code relaxed, mostly from a learned potential's proposal. Each element's binding energies are tied to one measured line, so the functionals' agreement on their size shows little, and it's their changes between members that test them. The runs have a frozen core, and on our test molecules r²SCAN's 2p shifts of Al, Si, P and S were on average 6 to 7% larger than all-electron PySCF's, by up to 0.6 eV, and some metals' were off by as large a share or more. A small shift whose initial- and final-state parts nearly cancel can be off by a larger one. A member with unlike atoms of an element gives the sort that its note names. Unless the quantity names an element, that atom can be of another element from one member to the next, as the one that binds comes first. Outside metals each face has its own zero, its vacuum level, so a change of binding energy between faces includes that of their potentials, and spectra wouldn't show it as it stands. Members can differ in their site and coverage, and their own records have the known errors."], "members": [{"member": "HCHO", "note": "1s of O in HCHO, bonded to C, and to Hf of the surface; its sort is unchecked against measurements", "r²SCAN": 535.82, "HSE06": 535.78, "PBEsol": 535.91}, {"member": "MeCHO", "note": "1s of O in MeCHO, bonded to C, and to Hf of the surface; its sort is unchecked against measurements", "r²SCAN": 535.69, "HSE06": 535.65, "PBEsol": 535.79}, {"member": "acetone", "note": "1s of O in acetone, bonded to C, and to Hf of the surface; its sort is unchecked against measurements", "r²SCAN": 536.02, "HSE06": 535.99, "PBEsol": 536.11}, {"member": "butanal", "note": "1s of O in butanal, bonded to C, and to Hf of the surface; its sort is unchecked against measurements", "r²SCAN": 535.65, "HSE06": 535.6, "PBEsol": 535.75}, {"member": "benzaldehyde", "note": "1s of O in benzaldehyde, bonded to C, and to Hf of the surface; its sort is unchecked against measurements", "r²SCAN": 537.97, "HSE06": 537.98, "PBEsol": 537.98}], "agreement": {"margin": 0.1, "all methods": {"on_each_member's_sign": {"agree": 5, "disagree": 0}, "on_each_pair's_order": {"agree": 9, "disagree": 0, "too_close_to_tell": 1}}, "HSE06 against r²SCAN": {"on_each_member's_sign": {"agree": 5, "disagree": 0}, "on_each_pair's_order": {"agree": 9, "disagree": 0, "too_close_to_tell": 1}, "mean_difference": -0.03, "mean_absolute_difference_as_percent_of_the_mean_size": 0.0, "mean_absolute_difference_in_changes_between_members_as_percent_of_their_mean_size": 2.6}, "PBEsol against r²SCAN": {"on_each_member's_sign": {"agree": 5, "disagree": 0}, "on_each_pair's_order": {"agree": 9, "disagree": 0, "too_close_to_tell": 1}, "mean_difference": 0.078, "mean_absolute_difference_as_percent_of_the_mean_size": 0.0, "mean_absolute_difference_in_changes_between_members_as_percent_of_their_mean_size": 3.8}}}, {"quantity": "shift of the named atom's line from the free molecule's, in eV", "methods_and_checks": ["Plane-wave PAW DFT in VASP 6.6.1, as the difference of total energies with and without a core hole, corrected on a surface for the hole's periodic images. Each functional takes the same structure, which r²SCAN+rVV10 in our DFT code relaxed, mostly from a learned potential's proposal. Each element's binding energies are tied to one measured line, so the functionals' agreement on their size shows little, and it's their changes between members that test them. The runs have a frozen core, and on our test molecules r²SCAN's 2p shifts of Al, Si, P and S were on average 6 to 7% larger than all-electron PySCF's, by up to 0.6 eV, and some metals' were off by as large a share or more. A small shift whose initial- and final-state parts nearly cancel can be off by a larger one. A member with unlike atoms of an element gives the sort that its note names. Unless the quantity names an element, that atom can be of another element from one member to the next, as the one that binds comes first. Outside metals each face has its own zero, its vacuum level, so a change of binding energy between faces includes that of their potentials, and spectra wouldn't show it as it stands. Members can differ in their site and coverage, and their own records have the known errors."], "members": [{"member": "HCHO", "note": "1s of O in HCHO, bonded to C, and to Hf of the surface; counted from free HCHO's O bonded to C; its sort is unchecked against measurements", "r²SCAN": -3.63, "HSE06": -3.65, "PBEsol": -3.7}, {"member": "MeCHO", "note": "1s of O in MeCHO, bonded to C, and to Hf of the surface; counted from free MeCHO's O bonded to C; its sort is unchecked against measurements", "r²SCAN": -2.76, "HSE06": -2.8, "PBEsol": -2.77}, {"member": "acetone", "note": "1s of O in acetone, bonded to C, and to Hf of the surface; counted from free acetone's O bonded to C; its sort is unchecked against measurements", "r²SCAN": -1.76, "HSE06": -1.8, "PBEsol": -1.78}, {"member": "butanal", "note": "1s of O in butanal, bonded to C, and to Hf of the surface; counted from free butanal's O bonded to C; its sort is unchecked against measurements", "r²SCAN": -2.55, "HSE06": -2.6, "PBEsol": -2.54}, {"member": "benzaldehyde", "note": "1s of O in benzaldehyde, bonded to C, and to Hf of the surface; counted from free benzaldehyde's O bonded to C; its sort is unchecked against measurements", "r²SCAN": 0.57, "HSE06": 0.58, "PBEsol": 0.48}], "agreement": {"margin": 0.1, "all methods": {"on_each_member's_sign": {"agree": 5, "disagree": 0}, "on_each_pair's_order": {"agree": 10, "disagree": 0}}, "HSE06 against r²SCAN": {"on_each_member's_sign": {"agree": 5, "disagree": 0}, "on_each_pair's_order": {"agree": 10, "disagree": 0}, "mean_difference": -0.028, "mean_absolute_difference_as_percent_of_the_mean_size": 1.4, "mean_absolute_difference_in_changes_between_members_as_percent_of_their_mean_size": 1.5}, "PBEsol against r²SCAN": {"on_each_member's_sign": {"agree": 5, "disagree": 0}, "on_each_pair's_order": {"agree": 10, "disagree": 0}, "mean_difference": -0.036, "mean_absolute_difference_as_percent_of_the_mean_size": 1.8, "mean_absolute_difference_in_changes_between_members_as_percent_of_their_mean_size": 2.8}}}, {"quantity": "C 1s binding energy from the clean face's vacuum level, in eV", "methods_and_checks": ["Plane-wave PAW DFT in VASP 6.6.1, as the difference of total energies with and without a core hole, corrected on a surface for the hole's periodic images. Each functional takes the same structure, which r²SCAN+rVV10 in our DFT code relaxed, mostly from a learned potential's proposal. Each element's binding energies are tied to one measured line, so the functionals' agreement on their size shows little, and it's their changes between members that test them. The runs have a frozen core, and on our test molecules r²SCAN's 2p shifts of Al, Si, P and S were on average 6 to 7% larger than all-electron PySCF's, by up to 0.6 eV, and some metals' were off by as large a share or more. A small shift whose initial- and final-state parts nearly cancel can be off by a larger one. A member with unlike atoms of an element gives the sort that its note names. Unless the quantity names an element, that atom can be of another element from one member to the next, as the one that binds comes first. Outside metals each face has its own zero, its vacuum level, so a change of binding energy between faces includes that of their potentials, and spectra wouldn't show it as it stands. Members can differ in their site and coverage, and their own records have the known errors."], "members": [{"member": "HCHO", "note": "1s of C in HCHO, bonded to 2 H and O, and to O of the surface; its sort is unchecked against measurements", "r²SCAN": 292.43, "HSE06": 292.5, "PBEsol": 292.33}, {"member": "MeCHO", "note": "1s of C in MeCHO, bonded to H, O and C, and to O of the surface; its sort is unchecked against measurements", "r²SCAN": 292.42, "HSE06": 292.52, "PBEsol": 292.38}, {"member": "acetone", "note": "1s of C in acetone, bonded to O and 2 C, and to O of the surface; its sort is unchecked against measurements", "r²SCAN": 293.18, "HSE06": 293.35, "PBEsol": 293.15}, {"member": "butanal", "note": "1s of C in butanal, bonded to H, O and C, and to O of the surface; its sort is unchecked against measurements", "r²SCAN": 292.26, "HSE06": 292.35, "PBEsol": 292.21}, {"member": "benzaldehyde", "note": "1s of C in benzaldehyde, bonded to H, O and C; its own record has a doubt; its sort is unchecked against measurements. Its energy was slow to settle, probably as electrons drifted into a level that the hole pulls down, so every functional's value may include some or all of that transfer. Its values, but for PBEsol's, are from a second start, which stops sooner, with less transfer of electrons, and where a transfer is real the first may be the better.", "HSE06": 293.39, "PBEsol": 292.86}]}, {"quantity": "shift from the substrate's own line, of a surface atom that the species has changed, in eV", "methods_and_checks": ["Plane-wave PAW DFT in VASP 6.6.1, as the difference of total energies with and without a core hole, corrected on a surface for the hole's periodic images. Each functional takes the same structure, which r²SCAN+rVV10 in our DFT code relaxed, mostly from a learned potential's proposal. Each element's binding energies are tied to one measured line, so the functionals' agreement on their size shows little, and it's their changes between members that test them. The runs have a frozen core, and on our test molecules r²SCAN's 2p shifts of Al, Si, P and S were on average 6 to 7% larger than all-electron PySCF's, by up to 0.6 eV, and some metals' were off by as large a share or more. A small shift whose initial- and final-state parts nearly cancel can be off by a larger one. A member with unlike atoms of an element gives the sort that its note names. Unless the quantity names an element, that atom can be of another element from one member to the next, as the one that binds comes first. Outside metals each face has its own zero, its vacuum level, so a change of binding energy between faces includes that of their potentials, and spectra wouldn't show it as it stands. Members can differ in their site and coverage, and their own records have the known errors."], "members": [{"member": "HCHO", "note": "4f7/2 of surface Hf bonded to 5 O, and to O of the species; its sort is unchecked against measurements", "r²SCAN": -0.11, "HSE06": -0.09, "PBEsol": -0.11}, {"member": "MeCHO", "note": "4f7/2 of surface Hf bonded to 5 O, and to O of the species; its sort is unchecked against measurements", "r²SCAN": -0.11, "HSE06": -0.09, "PBEsol": -0.11}, {"member": "acetone", "note": "4f7/2 of surface Hf bonded to 6 O, and to O of the species; its sort is unchecked against measurements", "r²SCAN": -0.02, "HSE06": -0.01, "PBEsol": -0.03}, {"member": "butanal", "note": "4f7/2 of surface Hf bonded to 5 O, and to O of the species; its sort is unchecked against measurements", "r²SCAN": -0.14, "HSE06": -0.12, "PBEsol": -0.15}, {"member": "benzaldehyde", "note": "4f7/2 of surface Hf bonded to 6 O, and to O of the species; its sort is unchecked against measurements", "r²SCAN": 0.31, "HSE06": 0.35, "PBEsol": 0.29}], "agreement": {"margin": 0.1, "all methods": {"on_each_member's_sign": {"agree": 2, "disagree": 0, "too_close_to_tell": 3}, "on_each_pair's_order": {"agree": 5, "disagree": 0, "too_close_to_tell": 5}}, "HSE06 against r²SCAN": {"on_each_member's_sign": {"agree": 2, "disagree": 0, "too_close_to_tell": 3}, "on_each_pair's_order": {"agree": 5, "disagree": 0, "too_close_to_tell": 5}, "mean_difference": 0.022, "mean_absolute_difference_as_percent_of_the_mean_size": 15.9, "mean_absolute_difference_in_changes_between_members_as_percent_of_their_mean_size": 6.1}, "PBEsol against r²SCAN": {"on_each_member's_sign": {"agree": 4, "disagree": 0, "too_close_to_tell": 1}, "on_each_pair's_order": {"agree": 5, "disagree": 0, "too_close_to_tell": 5}, "mean_difference": -0.008, "mean_absolute_difference_as_percent_of_the_mean_size": 5.8, "mean_absolute_difference_in_changes_between_members_as_percent_of_their_mean_size": 5.1}}}]}